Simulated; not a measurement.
{"formula": "C24H20AlCl4P", "space_group": "I-4", "property": "band gap", "method": {"name": "HSE06, without phonons or spin–orbit coupling, but for the values that name the coupling", "program": "dft", "known_error": "In our tests on crystals of molecules or rare-gas atoms, HSE06's gap was 2 to 4.6 eV narrower than our G₀W₀'s and 3.8 narrower than one measured band gap, though 0.3 above one edge of absorption."}, "notes": ["HSE06's band edges were sought on its k-mesh, at points where the ground state's bands lie at or near their edges, and where its own levels pointed to a narrower gap. So a place that symmetry doesn't fix is usually taken from those bands, and is only rough.", "Coordinates of k are in the reciprocal axes of the conventional cell."], "values": {"band_gap_eV": 4.89, "gap_type": "indirect", "valence_top_at": "near k = (0.33, 0.33, 0)", "conduction_bottom_at": "near k = (0, 0, 0.5)", "least_direct_gap_eV": 4.99, "least_direct_gap_at": "zone-boundary point k = (0.5, 0.5, 0.5)", "band_gap_with_spin_orbit_eV": 4.89}, "structure": {"cell": {"a": 12.92, "c": 6.774}, "sites": [["Al", "2a", 0, 0, 0], ["C", "8g", 0.0057, 0.273, 0.659], ["C", "8g", 0.0253, 0.6465, 0.5376], ["C", "8g", 0.0457, 0.3977, 0.4057], ["C", "8g", 0.1077, 0.238, 0.6527], ["C", "8g", 0.1364, 0.6481, 0.0985], ["C", "8g", 0.1788, 0.2839, 0.5265], ["P", "2c", 0, 0.5, 0.25], ["H", "8g", 0.0493, 0.7631, 0.7578], ["H", "8g", 0.1042, 0.6179, 0.5452], ["H", "8g", 0.1, 0.7039, 0.1956], ["H", "8g", 0.1307, 0.174, 0.7464], ["H", "8g", 0.2416, 0.7587, 0.9749], ["Cl", "8g", 0.0406, 0.1323, 0.1753]], "relaxed_in": "r²SCAN+rVV10", "starting_structure": "a measured one from the Crystallography Open Database"}, "ground_state": {"method": "r²SCAN+rVV10", "program": "dft", "energy_above_hull_meV_per_atom": 134, "band_gap_eV": 4.13, "magnetic_order": "none"}, "notes_on_the_results": {"notes": ["Spin–orbit coupling doesn't change the gap in r²SCAN on this structure, and so is taken not to change HSE06's."]}, "run_times": {"this_property": ["HSE06 single point with band energies (50 atoms, 3×3×3 k-mesh, bands at 5 k-points): 46 s on 16 vCPUs (AMD EPYC).", "r²SCAN single point (50 atoms, 24 k-points): 24 s on 4 vCPUs (Intel Xeon).", "r²SCAN single point (50 atoms, 81 k-points): 9 s on 16 vCPUs (AMD EPYC).", "r²SCAN single point with band energies, 2 runs (50 atoms, 24 k-points): 21 s (bands at 28 k-points) and 25 s (bands at 54 k-points) on 16 vCPUs (AMD EPYC).", "r²SCAN+SOC single point with band energies (50 atoms, 24 k-points, with a search for the band edges over many further k-points): 80 s on 16 vCPUs (AMD EPYC).", "Together these used 50 vCPU-minutes.", "Of these, the runs added for a study of the band edges with spin–orbit coupling (methods run: r²SCAN, r²SCAN+SOC) used 38 vCPU-minutes.", "A calculation may also rest on runs that weren't added for it."]}}